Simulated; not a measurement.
{"formula": "Zn3B7O13F", "space_group": "R3c", "property": "spin–orbit splittings at the band edges", "method": {"name": "r²SCAN with spin–orbit coupling", "program": "dft", "known_error": "In our tests on 11 semiconductors with no atom heavier than tellurium, r²SCAN's split-off energies were typically 5% under the measured ones (in Carrier and Wei, arXiv:cond-mat/0403409), while its gaps are usually too narrow, and its spin splittings have had only one test against measurement (Sakano et al., arXiv:1205.3005)."}, "notes": ["The bands, and so the gap, were made self-consistent with spin–orbit coupling, with no atom moved.", "The remaining notes are on the crystal's structure and ground state.", "The gap in r²SCAN is typically 20 to 30% too narrow, by our tests."], "structure": {"cell": {"a": 8.462, "c": 21.126}, "sites": [["Zn", "18b", 0.0554, 0.5275, 0], ["B", "6a", 0, 0, 0.111], ["B", "18b", 0.0055, 0.5025, 0.2575], ["B", "18b", 0.1026, 0.2053, 0.9791], ["O", "6a", 0, 0, 0.4965], ["O", "18b", 0.0232, 0.2223, 0.9203], ["O", "18b", 0.0246, 0.4364, 0.6956], ["O", "18b", 0.0661, 0.3733, 0.1376], ["O", "18b", 0.1625, 0.0024, 0.6129], ["F", "6a", 0, 0, 0.3033]], "relaxed_in": "r²SCAN", "starting_structure": "a guess, made by putting other elements into another crystal's structure, and relaxing or resizing it with learned potentials"}, "values": {"r²SCAN_gap_without_the_coupling_eV": 5.04, "r²SCAN_gap_with_the_coupling_eV": 5.04, "valence_top_at": "Γ", "conduction_bottom_at": "Γ", "valence_spin_splitting_meV": 0, "conduction_spin_splitting_meV": 0, "conduction_spin_splitting_coefficient_α_eV_Å": "under 0.05"}, "ground_state": {"method": "r²SCAN", "program": "dft", "energy_above_hull_meV_per_atom": 0, "magnetic_order": "none"}, "notes_on_the_results": {"notes": ["Without the coupling, neither edge is a threefold level that lies clear of the other bands, so no split-off energy is given.", "Spins at the valence edge: the band's two branches lie within 1 meV of each other. At Γ the level is fourfold, or nearly, so no one linear coefficient describes it.", "Spins at the conduction edge: the band's two branches lie within 1 meV of each other. Near Γ they have no splitting that is linear in k, or one with a coefficient under 0.05 eV Å. The fit gives about 0.005, which is too small to be resolved here."]}, "run_times": {"this_property": ["r²SCAN+SOC single point with band energies (48 atoms, 3×3×3 k-mesh, with a search for the band edges over many further k-points): 1.8 min on 16 vCPUs (AMD EPYC)."]}}